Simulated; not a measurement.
{"formula": "TiNiCu2", "space_group": "F-43m", "property": "Bader charges", "method": {"name": "r²SCAN, with Bader's analysis of the density", "program": "our DFT code", "known_error": "In our tests on over 100 crystals, our DFT code's and VASP's mean charges of an element differed by 0.01 e in the median, and by about 0.3 e at most, in perchlorates, where our DFT code's match a calculation with all the electrons."}, "notes": ["Sites are numbered by element in the order of the structure's list, and are given only where an element's atoms differ by 0.05 e or more.", "A Bader charge is not an oxidation state: in a salt it's usually smaller, and in an alloy it also counts how the atoms share the space.", "Our own script averages the atoms' charges, and gives any maximum of the density on a bond between two like atoms of a non-metal or metalloid to those atoms.", "Electrons between the atoms, as in an electride, count as an atom's unless the density has a maximum there."], "values": {"mean_charges_e": {"Ti": 1.45, "Ni": -0.67, "Cu": -0.39}, "charges_of_unlike_sites_e": {"Cu1": -0.28, "Cu2": -0.5}, "mean_basin_volumes_Å3": {"Ti": 9.5, "Ni": 13.8, "Cu": 12.9}}, "structure": {"cell": {"a": 5.812}, "sites": [["Ti", "4a", 0, 0, 0], ["Ni", "4c", 0.25, 0.25, 0.25], ["Cu", "4b", 0.5, 0.5, 0.5], ["Cu", "4d", 0.75, 0.75, 0.75]], "relaxed_in": "r²SCAN", "starting_structure": "a calculated one from the Open Quantum Materials Database"}, "ground_state": {"method": "r²SCAN", "program": "our DFT code", "energy_above_hull_meV_per_atom": 82, "magnetic_order": "none"}, "run_times": {"this_property": ["Our DFT code, r²SCAN single point with Bader charges (4 atoms, 16×16×16 k-mesh): 25 s on 4 vCPUs (Intel Xeon)."]}}